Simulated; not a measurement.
{"formula": "CuSn(NH3)2(OH)6", "space_group": "P-1", "property": "electronic permittivity and Born charges", "method": {"name": "HSE06 perturbation theory, with the ions held, on the structure from r²SCAN+rVV10, in its magnetic order", "program": "dft", "known_error": "In our tests of HSE06 on 15 magnetic insulators, beside four in which it gave no value or didn't finish, the electronic permittivity was typically 6% from the measured one, and no crystal's mean error was much over 10%, except in two compounds of Eu, whose values were 20 and 51% too high, but no tested crystal was molecular or hydrogen-bonded or was made of layers or chains."}, "notes": ["The indices and the reflectance, at normal incidence, hold well below the gap and above the vibrations, and the polarisability is by Clausius and Mossotti's relation. A single permittivity is a mean over directions, and the single index and the reflectance follow from the mean electronic permittivity. The principal indices are listed lowest first, and the birefringence is their spread.", "Tensors have x along a and y in the plane of a and b, and a Born tensor is that of the atom at its site's listed position, with a row for each direction of the field. An element's sites are numbered in the structure's order.", "The structure's stability wasn't tested in HSE06.", "The values leave out spin–orbit coupling.", "The remaining notes are on the crystal's structure and ground state.", "r²SCAN binds monovalent Cu in oxides too weakly against divalent Cu and the metal, by about 0.1 eV for each Cu atom in our test against measurement. So it makes Cu₂O unstable against CuO and Cu, though the real one is stable.", "Without a U, the gap in r²SCAN+rVV10 of a compound with moments on an open d shell can be several times too narrow.", "r²SCAN+rVV10 can choose the wrong magnetic order, or give one to a crystal that really has none."], "values": {"electronic_permittivity": 2.8, "refractive_index": 1.67, "principal_refractive_indices": [1.631, 1.69, 1.701], "birefringence": 0.07, "reflectance_below_the_gap": 0.064, "electronic_polarisability_Å3_per_formula_unit": 14.9, "electronic_permittivity_tensor": [[2.77, 0.06, 0.09], [0.06, 2.82, -0.05], [0.09, -0.05, 2.82]], "born_charges_e": [{"site": "N", "mean": -0.79, "tensor": [[-0.64, -0.16, -0.03], [-0.17, -0.9, -0.02], [0, 0.03, -0.85]]}, {"site": "H1", "mean": 0.35, "tensor": [[0.27, -0.03, -0.03], [-0.07, 0.49, 0.1], [-0.06, 0.06, 0.27]]}, {"site": "H2", "mean": 0.61, "tensor": [[0.26, -0.04, -0.04], [0.01, 1.27, 0.11], [-0.04, 0.06, 0.3]]}, {"site": "H3", "mean": 0.43, "tensor": [[0.24, 0, -0.02], [0.01, 0.27, -0.14], [0.02, -0.09, 0.78]]}, {"site": "H4", "mean": 0.54, "tensor": [[0.92, 0.31, 0.22], [0.16, 0.37, 0.09], [0.17, 0.12, 0.33]]}, {"site": "H5", "mean": 0.49, "tensor": [[0.71, -0.1, -0.26], [-0.03, 0.31, 0], [-0.18, 0.03, 0.45]]}, {"site": "H6", "mean": 0.34, "tensor": [[0.32, -0.09, 0.08], [-0.02, 0.34, -0.05], [0.07, -0.09, 0.35]]}, {"site": "Cu", "mean": 1.73, "tensor": [[1.55, 0.18, 0.2], [0.12, 1.62, -0.25], [0.36, -0.32, 2.01]]}, {"site": "Sn", "mean": 3.81, "tensor": [[3.84, 0, 0.21], [0.16, 3.59, -0.28], [-0.11, -0.09, 4.01]]}, {"site": "O1", "mean": -1.48, "tensor": [[-1.55, 0, -0.06], [0.04, -1.15, 0.15], [0, 0.11, -1.75]]}, {"site": "O2", "mean": -1.55, "tensor": [[-1.44, -0.2, -0.02], [-0.22, -1.81, -0.07], [-0.04, -0.15, -1.4]]}, {"site": "O3", "mean": -1.71, "tensor": [[-1.81, 0.2, -0.04], [0.15, -1.81, 0.1], [-0.04, 0.12, -1.49]]}]}, "structure": {"cell": {"a": 4.8, "b": 5.536, "c": 6.584, "alpha": 107.72, "beta": 91.88, "gamma": 93.11}, "sites": [["N", "2i", 0.2541, 0.3101, 0.0541], ["H", "2i", 0.1811, 0.4747, 0.1482], ["H", "2i", 0.2313, 0.6516, 0.6261], ["H", "2i", 0.2873, 0.337, 0.9088], ["H", "2i", 0.3968, 0.9789, 0.2492], ["H", "2i", 0.4255, 0.2945, 0.548], ["H", "2i", 0.4429, 0.2932, 0.1218], ["Cu", "1a", 0, 0, 0], ["Sn", "1b", 0, 0, 0.5], ["O", "2i", 0.2108, 0.8888, 0.2161], ["O", "2i", 0.2466, 0.331, 0.6135], ["O", "2i", 0.283, 0.8329, 0.6477]], "relaxed_in": "r²SCAN+rVV10", "starting_structure": "a measured one from the Crystallography Open Database"}, "ground_state": {"method": "r²SCAN+rVV10", "program": "dft", "energy_above_hull_meV_per_atom": 17, "magnetic_order": "antiferromagnetic"}, "run_times": {"this_property": ["HSE06 single point (44 atoms, 18 k-points, spin-polarised): 32 s on 16 vCPUs (AMD EPYC).", "HSE06 DFPT permittivity and Born charges with their ground state (44 atoms, 18 k-points, further k-points of its own for the field's response, spin-polarised): 4.2 min on 32 vCPUs (AMD EPYC).", "Together these used 2.4 vCPU-hours."]}}